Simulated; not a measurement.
{"formula": "La3Pd6Ag2", "space_group": "Im-3m", "property": "Bader charges", "method": {"name": "r²SCAN, with Bader's analysis of the density", "program": "our DFT code", "known_error": "In our tests on over 100 crystals, our DFT code's and VASP's mean charges of an element differed by 0.01 e in the median, and by about 0.3 e at most, in perchlorates, where our DFT code's match a calculation with all the electrons."}, "notes": ["A Bader charge is not an oxidation state: in a salt it's usually smaller, and in an alloy it also counts how the atoms share the space.", "Our own script averages the atoms' charges, and gives any maximum of the density on a bond between two like atoms of a non-metal or metalloid to those atoms.", "Electrons between the atoms, as in an electride, count as an atom's unless the density has a maximum there."], "structure": {"cell": {"a": 9.789}, "sites": [["La", "12e", 0.3028, 0, 0], ["Pd", "24h", 0, 0.3447, 0.3447], ["Ag", "8c", 0.25, 0.25, 0.25]], "relaxed_in": "r²SCAN", "starting_structure": "a calculated one from the Alexandria database"}, "values": {"mean_charges_e": {"La": 1.36, "Pd": -0.54, "Ag": -0.34}, "mean_basin_volumes_Å3": {"La": 25.2, "Pd": 18.8, "Ag": 21.8}, "electrons_outside_the_atoms_per_formula_unit": 0.14}, "ground_state": {"method": "r²SCAN", "program": "our DFT code", "energy_above_hull_meV_per_atom": 32, "magnetic_order": "none"}, "notes_on_the_results": {"notes": ["The density has maxima away from the nuclei, whose 0.14 electrons per formula unit belong to no atom."]}, "run_times": {"this_property": ["Our DFT code, r²SCAN single point with Bader charges (22 atoms, 6×6×6 k-mesh): 77 s on 4 vCPUs (Intel Xeon)."]}}